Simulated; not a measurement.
{"formula": "Rb2Na2P2Se6", "space_group": "C2/m", "property": "band gap", "method": {"name": "HSE06, without phonons or spin–orbit coupling, but for the values that name the coupling", "program": "dft", "known_error": "In our tests on 150 semiconductors to which it gave 1 to 4 eV, HSE06 missed the measured gap by 0.3 eV on average, and was up to about 1 eV too narrow in ionic ones."}, "notes": ["HSE06's band edges were sought on its k-mesh, at points where the ground state's bands lie at or near their edges, and where its own levels pointed to a narrower gap. So a place that symmetry doesn't fix is usually taken from those bands, and is only rough.", "Coordinates of k are in the reciprocal axes of the conventional cell."], "structure": {"cell": {"a": 7.009, "b": 12.091, "c": 8.838, "beta": 106.9}, "sites": [["Rb", "4g", 0, 0.1819, 0], ["Na", "4h", 0, 0.3334, 0.5], ["P", "4i", 0.0499, 0, 0.6353], ["Se", "4i", 0.2242, 0, 0.2924], ["Se", "8j", 0.2277, 0.1501, 0.7044]], "relaxed_in": "r²SCAN+rVV10", "starting_structure": "a calculated one, made by putting other elements into a structure from the Materials Project or the Crystallography Open Database and relaxing it with the learned potential PET-OMat"}, "values": {"band_gap_eV": 2.98, "gap_type": "indirect", "valence_top_at": "near k = (0.29, 1, −0.13)", "conduction_bottom_at": "zone-boundary point k = (0, 0, 0.5)", "least_direct_gap_eV": 3.22, "least_direct_gap_at": "near k = (0.33, 1, 0.02)", "band_gap_with_spin_orbit_eV": 2.96}, "ground_state": {"method": "r²SCAN+rVV10", "program": "dft", "energy_above_hull_meV_per_atom": 14, "band_gap_eV": 2.36, "magnetic_order": "none"}, "notes_on_the_results": {"notes": ["The gap with spin–orbit coupling is HSE06's, less the 0.02 eV that the coupling takes from the gap in r²SCAN on this structure."]}, "run_times": {"this_property": ["HSE06 single point with band energies (12 atoms, 30 k-points, bands at 7 k-points): 35 s on 16 vCPUs (Intel Xeon).", "r²SCAN single point, 2 runs (12 atoms): 16 s (24 k-points) and 25 s (108 k-points) on 4 vCPUs (Intel Xeon).", "r²SCAN single point with band energies (12 atoms, 24 k-points, bands at 77 k-points): 6 s on 16 vCPUs (AMD EPYC).", "r²SCAN single point with band energies (12 atoms, 24 k-points, bands at 41 k-points): 24 s on 4 vCPUs (Intel Xeon).", "r²SCAN+SOC single point with band energies (12 atoms, 24 k-points, with a search for the band edges over many further k-points): 20 s on 16 vCPUs (Intel Xeon).", "Together these used 21 vCPU-minutes.", "Of these, the runs added for a study of the band edges with spin–orbit coupling (methods run: r²SCAN, r²SCAN+SOC) used 11 vCPU-minutes.", "A calculation may also rest on runs that weren't added for it."]}}